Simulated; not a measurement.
{"formula": "TiPO4", "space_group": "Cmcm", "property": "pair of antisites", "of": {"defect": "O and P on each other's sites", "ends_as": "another defect, in which an exchanged atom lies far from the site that it was given", "charge": 0}, "method": {"name": "r²SCAN+U (U = 1.4 eV on Ti) supercell, relaxed in a fixed cell", "program": "dft", "known_error": "It wasn't checked against measurement; in our tests larger cells changed it by up to 0.52 eV, and may change it by more where the two atoms aren't neighbours or leave their sites."}, "notes": ["Two nearby atoms of unlike elements, from among O and P, were exchanged in an antiferromagnetic supercell of 96 atoms that repeats every 11.0 Å, and all atoms were relaxed in the fixed cell.", "Only the neutral defect was calculated, though in a crystal with a gap a charged one may cost less.", "An element's sites are numbered in the order in which the structure lists them.", "The remaining notes are on the crystal's structure and ground state.", "r²SCAN+U can choose the wrong magnetic order, or give one to a crystal that really has none.", "A U can give moments to a compound with one d electron that really has none, as it does the metal SrVO₃, and VO₂, whose ions really pair."], "caution": "Some of these results are doubtful; see the notes after them.", "structure": {"cell": {"a": 5.305, "b": 7.932, "c": 6.434}, "sites": [["Ti", "4a", 0, 0, 0], ["P", "4c", 0, 0.3496, 0.25], ["O", "8f", 0, 0.2423, 0.0541], ["O", "8g", 0.2411, 0.4617, 0.25]], "relaxed_in": "r²SCAN+U (U = 1.4 eV on Ti)", "starting_structure": "a measured one from the Crystallography Open Database"}, "values": {"energy_to_exchange_two_nearby_atoms_eV": 11.1}, "ground_state": {"method": "r²SCAN+U", "program": "dft", "energy_above_hull_meV_per_atom": 0, "magnetic_order": "antiferromagnetic"}, "notes_on_the_results": {"notes": ["Those differ slightly, which adds to the error of any difference between the runs, and can by itself fail a check.", "The cheapest pair that stays exchanged is O1–P (3.38 Å), whose exchange takes 11.10 eV.", "The exchanged O ends 1.9 Å from the site that it was given, so the energy is that of what the swap turns into, and not of a plain pair of antisites. The distances that shorten by 0.4 Å or more, to under 3.6 Å, are 1 O–Ti from 2.14 to 1.71 Å, 2 O–Ti from 3.32 to 1.78 Å, 1 O–Ti from 3.37 to 1.97 Å, 2 P–Ti from 3.37 to 2.51 Å, 1 Ti–Ti from 5.30 to 3.45 Å, 1 O–Ti from 3.37 to 2.85 Å and 20 more, which may include new bonds. In all, 2 Ti, 2 O and 1 P move by 0.6 to 1.9 Å.", "It has a net moment of 2.00 μB. The crystal's gap in r²SCAN+U is 2.18 eV, and the swap leaves 1.0 electrons in it, about 0.4 eV above the valence band, and 20.0 empty states in it, about 1.6 eV above the valence band (from 1.2 to 1.9 eV in this cell). Further empty levels lie down to about 0.3 eV under the conduction band, and further filled levels lie up to about 0.2 eV above the valence band.", "With a U, electrons can settle in several states. Those beside the swap weren't fully searched, and no start moved an electron between atoms, so a lower state may have been missed.", "A learned potential (PET-OMat) gave DFT its first guess, and found no other low minimum by pushing the atoms around this pair, leaving aside any in which it goes back. O2–P (1.56 Å), another O2–P (1.56 Å) and O1–P (1.52 Å) don't count, since on relaxing one of the two atoms goes back to its own site. But the exchange of O2–P (1.56 Å) then leaves another defect, with an atom of P 1.8 Å from the nearest P site. That takes only about 6.3 eV, on the relaxation's k-points and with no further check, so the crystal may disorder more easily than its swap suggests. Further pairs were relaxed only with that potential, which puts O1–P (3.78 Å), O2–P (3.77 Å), another O2–P (3.77 Å) and 2 more higher, though it can misrank them. The relaxation kept any symmetry that the pair has, which may be all that stops its atoms from going back."]}, "run_times": {"this_property": ["The learned potential PET-OMat, relaxations of a supercell with an antisite pair, 2 runs (96 atoms): 3.0 min (3 defect positions) and 3.2 min (6 defect positions) on 16 vCPUs (AMD EPYC).", "r²SCAN+U relaxation in a fixed cell, 2 runs (96 atoms, 9 k-points, spin-polarised): 45 min (21 steps) and 2.4 h (29 steps) on 16 vCPUs.", "r²SCAN+U relaxation in a fixed cell (96 atoms, 9 k-points, spin-polarised, 29 steps): 4.4 h on 32 vCPUs (Intel Xeon).", "r²SCAN+U relaxation in a fixed cell, with its SCF unconverged (96 atoms, 9 k-points, spin-polarised, 7 steps): 72 min on 16 vCPUs (Intel Xeon).", "r²SCAN+U single point, 3 runs (spin-polarised): from 9 s (24 atoms, 64 k-points) to 52 s (96 atoms, 16 k-points) on 16 vCPUs, summing to 1.8 min.", "r²SCAN+U single point (24 atoms, 36 k-points, spin-polarised): 27 s on 4 vCPUs (Intel Xeon).", "r²SCAN+U relaxation in a fixed cell, 2 runs (96 atoms, 9 k-points, spin-polarised): 5.0 min (9 steps) and 7.2 min (11 steps) on 16 vCPUs (Intel Xeon).", "Together these used 215 vCPU-hours.", "Its runs, timed or not, include those on the perfect crystal."]}}